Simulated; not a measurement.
{"formula": "Li3V2(PO4)3", "space_group": "P2_1/c", "property": "relaxed structure and formation energy", "method": {"name": "r²SCAN+U (U = 1 eV on V)", "program": "dft", "known_error": "On oxides and halides with a U in our tests, it missed measured formation enthalpies by 0.03 eV per atom and volumes by 1% on average. Its competing phases and elements may have used any of our builds. Put on one zero, their energies agreed within 0.13 meV per atom in nine of ten, but about one magnetic run in fifty ended in another state."}, "notes": ["A learned potential took the relaxation's first steps, and DFT finished it. No distortion of lower symmetry was looked for, except any that an order of spins or orbitals brings, so the crystal may be unstable against one.", "The hull is built from a list of measured and predicted phases of these elements, in the same method. Most of those were relaxed by a learned potential and then loosely by DFT, which in a few left the potential's cell as it was.", "The energies of the metals with a U, and of O₂, F₂ and Cl₂, each have a shift that is fitted to measured formation enthalpies.", "A label such as Li1 counts that element's sites, in the structure's order.", "The formation energy is relative to bcc Li, V's fitted energy, black P (measured enthalpies usually start from red P or else from white P, which lies higher) and O₂'s fitted energy.", "In our tests on oxides, the gap in r²SCAN with a U missed measured ones by 0.5 eV on average, and was about as often too wide as too narrow.", "r²SCAN+U can choose the wrong magnetic order, or give one to a crystal that really has none."], "caution": "Some of these results are doubtful; see the notes after them.", "structure": {"cell": {"a": 8.593, "b": 8.626, "c": 14.721, "beta": 124.97}, "sites": [["Li", "4e", 0.0315, 0.2241, 0.3236], ["Li", "4e", 0.31, 0.1956, 0.2388], ["Li", "4e", 0.3812, 0.5835, 0.3034], ["V", "4e", 0.1362, 0.5409, 0.3885], ["V", "4e", 0.3654, 0.5312, 0.1114], ["P", "4e", 0.0445, 0.101, 0.6488], ["P", "4e", 0.25, 0.6153, 0.6468], ["P", "4e", 0.4572, 0.2497, 0.9931], ["O", "4e", 0.032, 0.2376, 0.1893], ["O", "4e", 0.092, 0.5225, 0.2381], ["O", "4e", 0.095, 0.5902, 0.6674], ["O", "4e", 0.1323, 0.5521, 0.9589], ["O", "4e", 0.1701, 0.5929, 0.5255], ["O", "4e", 0.2257, 0.1099, 0.6496], ["O", "4e", 0.2631, 0.1709, 0.9349], ["O", "4e", 0.3222, 0.7164, 0.1825], ["O", "4e", 0.3825, 0.6331, 0.4331], ["O", "4e", 0.4108, 0.0047, 0.2167], ["O", "4e", 0.4724, 0.1276, 0.5726], ["O", "4e", 0.4736, 0.1851, 0.4015]], "relaxed_in": "r²SCAN+U (U = 1 eV on V)", "before_relaxation": {"source": "a measured one from the Crystallography Open Database", "space_group": "P2_1/c", "cell": {"a": 8.62, "b": 8.601, "c": 14.746, "beta": 125.2}, "sites": [["Li", "4e", 0.027, 0.2213, 0.3233], ["Li", "4e", 0.3109, 0.1919, 0.2401], ["Li", "4e", 0.3867, 0.5883, 0.3066], ["V", "4e", 0.1378, 0.539, 0.3896], ["V", "4e", 0.3619, 0.5285, 0.1102], ["P", "4e", 0.0422, 0.1024, 0.6482], ["P", "4e", 0.2519, 0.6153, 0.6474], ["P", "4e", 0.4558, 0.2489, 0.9922], ["O", "4e", 0.0236, 0.2357, 0.1859], ["O", "4e", 0.0906, 0.52, 0.2381], ["O", "4e", 0.0994, 0.5902, 0.6688], ["O", "4e", 0.1325, 0.5514, 0.9596], ["O", "4e", 0.1748, 0.5875, 0.5272], ["O", "4e", 0.2211, 0.1139, 0.6482], ["O", "4e", 0.2608, 0.1681, 0.9296], ["O", "4e", 0.3215, 0.7151, 0.1804], ["O", "4e", 0.3848, 0.633, 0.4342], ["O", "4e", 0.415, 0.0021, 0.2196], ["O", "4e", 0.4639, 0.1351, 0.5726], ["O", "4e", 0.4733, 0.1788, 0.4036]]}}, "values": {"formation_energy_eV_per_atom": -2.604, "energy_above_hull_meV_per_atom": 5, "band_gap_eV": 1.49, "gap_is_direct": true, "least_direct_gap_eV": 1.49, "density_g_per_cm3": 3.03, "volume_Å3_per_atom": 11.18, "magnetic_order": "ferromagnetic", "kind_of_order_is_decided_in_this_method": false, "net_moment_μB_per_formula_unit": 4.0, "dimensions_of_bonding": 3, "is_polar": false, "nearest_neighbours_Å": {"P–O": 1.5, "V–O": 1.91, "Li–O": 1.92}, "neighbours": {"Li1": "4 O (1 at 1.93, 1 at 1.97 and 2 at 1.98 Å) [LiO₄, with angles of 84 to 146°]", "Li2 and Li3": "5 O (4 at 1.92 to 2.15 and 1 at 2.49 to 2.68 Å) [1 more O at 2.89 to 2.91 Å]", "V1 and V2": "6 O at 1.91 to 2.14 Å [VO₆ octahedron, uneven bonds, angles 77 to 98°]", "P1, P2 and P3": "4 O at 1.50 to 1.55 Å", "O1, O2 and O10": "1 P at 1.54 to 1.55 Å, 2 Li at 1.97 to 2.15 Å and 1 V at 2.03 to 2.14 Å", "O3, O7, O9 and O12": "1 P at 1.53 to 1.54 Å, 1 Li at 1.93 to 1.98 Å and 1 V at 1.99 to 2.03 Å", "O4, O5 and O11": "1 P at 1.50 to 1.53 Å and 1 V at 1.91 to 1.98 Å (P–O–V 152 to 168°)", "O6 and O8": "1 P at 1.55 Å, 2 Li (1 at 1.92 to 1.99 and 1 at 2.49 to 2.68 Å) and 1 V at 2.00 to 2.06 Å"}, "shortest_distances_of_other_pairs_Å": {"Li–P": 2.56, "Li–V": 2.76, "Li–Li": 3.15}, "lowest_mixture_of_other_formulas": [{"formula": "VPO4", "space_group": "Cmcm", "share_of_atoms": 0.6, "formation_energy_eV_per_atom": -2.574, "structure_is_from": "the Materials Project"}, {"formula": "Li3PO4", "space_group": "Pmn2_1", "share_of_atoms": 0.4, "formation_energy_eV_per_atom": -2.662, "structure_is_from": "the Materials Project"}], "energy_above_that_mixture_meV_per_atom": 5}, "measured": ["Measured at 290 K: a = 8.620 Å, b = 8.601 Å, c = 14.746 Å and β = 125.20° (Kee and Yun, Acta Crystallographica E, 2013; COD 2237423). The relaxed volume is 0.1% larger. In the measured cell, the relaxed fractional coordinates put every atom within 0.10 Å of its measured place.", "Measured: volume 11.17 Å³/atom (290 K, diffraction).", "Measured: volume 11.12 Å³/atom (diffraction)."], "notes_on_the_results": {"notes": ["Through its 4 O, Li1 shares edges with 2 V, and corners with 2 Li (Li–O–Li 100 to 107°) and 4 P. Through its 5 O, Li2 shares a face with 1 V, edges with 1 Li and 1 P, and corners with 2 Li (Li–O–Li 99 to 107°), 2 V and 3 P. Through its 5 O, Li3 shares a face with 1 V, edges with 1 Li, 1 V and 1 P, and corners with 2 Li (Li–O–Li 99 to 100°) and 3 P. Through its 6 O, V1 shares edges with 3 Li, and corners with 1 Li and 6 P. Through its 6 O, V2 shares faces with 2 Li, and corners with 1 Li and 6 P. Through its 4 O, P1 shares edges with 2 Li, and corners with 2 Li and 4 V. Through its 4 O, P2 shares corners with 5 Li and 4 V. Through its 4 O, P3 shares corners with 3 Li and 4 V.", "Another structure of this formula, one from the Materials Project in space group C2/c, lies 29 meV per atom above the crystal.", "The relaxed crystal is itself among the listed phases, one from the Materials Project, and the Materials Project or the COD lists a sample in its space group.", "The magnetic order is undecided, since the lowest states are too close to rank with confidence.", "Occupations of the d shells' natural orbitals, out of 1 for each spin, with U = 1 eV on V: V1, majority 0.99 × 2, 0.24, 0.20, 0.14 and minority 0.20, 0.18, 0.10, 0.07, 0.06; V2, majority 0.99 × 2, 0.25, 0.19, 0.14 and minority 0.20, 0.18, 0.10, 0.07, 0.06.", "The electrons with a U may settle in several states, and this is the lowest that a search found in this cell.", "The band gap is direct, at a point near k = (0.27, 0, −0.11). Both edges of the gap belong to the majority spin. The conduction bands are as low at the zone-boundary point k = (0.5, 0, 0), to within 0.01 eV. Here k is in the reciprocal axes of the conventional cell."]}, "run_times": {"relaxation_and_ground_state": ["The learned potential PET-OMat, first guess at the structure, which DFT may not use (80 atoms): 19 s on 4 vCPUs (AMD EPYC).", "r²SCAN+U single point, 14 runs (spin-polarised): from 40 s (80 atoms, 18 k-points, light settings) to 13 min (160 atoms, 32 k-points) on 16 vCPUs, summing to 35 min.", "r²SCAN+U single point, 3 runs (80 atoms, spin-polarised): from 41 s (8 k-points, light settings) to 5.7 min (12 k-points) on 4 vCPUs, summing to 8.3 min.", "r²SCAN+U single point, 2 runs (80 atoms, spin-polarised): 7 s (48 k-points) and 8 s (64 k-points) on one H100 GPU.", "r²SCAN+U search for the lowest filling of the orbitals (80 atoms, 4 k-points, spin-polarised, light settings): 3.6 min on 16 vCPUs (AMD EPYC).", "r²SCAN+U search for the lowest filling of the orbitals (80 atoms, 4 k-points, spin-polarised, light settings): 2.3 min on 4 vCPUs (AMD EPYC 9R45).", "r²SCAN+U relaxation (80 atoms, 12 k-points, spin-polarised, 9 steps): 10 s on one H100 GPU.", "r²SCAN+U single point, 46 runs (80 atoms): from 18 s (12 k-points, light settings) to 8.0 min (64 k-points, spin-polarised) on 16 vCPUs, summing to 65 min.", "r²SCAN+U single point with band energies, 2 runs (80 atoms, 64 k-points, spin-polarised): 3.1 min (bands at 81 k-points) and 5.6 min (bands at 37 k-points) on 16 vCPUs (AMD EPYC).", "Together these used 31 vCPU-hours and 25 s of an H100."]}}